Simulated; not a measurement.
{"formula": "Na2ZrSi4O11", "space_group": "C2/c", "property": "refractive index and optical absorption", "method": {"name": "r²SCAN by independent particles, moved to HSE06's gap, without excitons, local fields, phonons or spin–orbit coupling", "program": "dft", "known_error": "In our tests on 54 crystals with direct gaps over 1.2 eV, it missed the refractive index measured below the gap by 3% on average, while Abbe numbers were about a quarter too high, and absorption near the edge was often only half the measured."}, "notes": ["The onsets share the error of HSE06's gap. In our tests on 19 crystals other than halides to which it gave over 6 eV, HSE06 missed the measured gap, mostly an edge of absorption, by 0.65 eV on average, and was usually too narrow.", "The remaining notes are on the crystal's structure and ground state.", "The gap in r²SCAN is typically 20 to 30% too narrow, by our tests."], "values": {"refractive_index_at_long_wavelengths": 1.6, "electronic_permittivity": 2.55, "refractive_index_at_589_nm": 1.61, "refractive_index_at_589_nm_by_polarisation": {"at 3° from a": 1.6, "nearly perpendicular to the ab plane": 1.62, "along b": 1.62}, "birefringence_at_long_wavelengths": 0.019, "birefringence_at_589_nm": 0.021, "abbe_number": 59, "onset_of_direct_absorption_at_1_per_μm_eV": 6.94, "onset_above_band_gap_eV": 0.52, "onset_of_direct_absorption_at_10_per_μm_eV": 7.31, "direct_absorption_at_589_nm_per_μm": 0, "efficiency_of_an_ideal_solar_cell_0.5_μm_thick_by_direct_absorption_percent": 0.0}, "measured": ["Measured: refractive index 1.623 (monoclinic, at 589 nm).", "Measured: size of the birefringence 0.02 (vlasovite)."], "structure": {"cell": {"a": 11.061, "b": 10.128, "c": 8.582, "beta": 100.43}, "sites": [["Na", "4e", 0, 0.5752, 0.25], ["Na", "4e", 0, 0.8928, 0.25], ["Zr", "4c", 0.25, 0.25, 0], ["Si", "8f", 0.0503, 0.2837, 0.4279], ["Si", "8f", 0.2356, 0.0711, 0.3607], ["O", "4e", 0, 0.3402, 0.25], ["O", "8f", 0.0553, 0.2691, 0.9678], ["O", "8f", 0.1162, 0.1419, 0.4162], ["O", "8f", 0.1428, 0.4, 0.5043], ["O", "8f", 0.2102, 0.0845, 0.8528], ["O", "8f", 0.2393, 0.3665, 0.8019]], "relaxed_in": "r²SCAN", "starting_structure": "a measured one from the Crystallography Open Database"}, "ground_state": {"method": "r²SCAN", "program": "dft", "energy_above_hull_meV_per_atom": 0, "magnetic_order": "none"}, "notes_on_the_results": {"notes": ["Every transition is moved up by 1.13 eV, which makes the least direct gap 6.51 eV, as in HSE06. The band gap in HSE06 is 6.42 eV, and without phonons nothing is absorbed between the two.", "The transition across r²SCAN's least direct gap, at Γ, is forbidden or nearly so: its Kane energy 2|p|²/m is under 0.01 eV. The first transition at that point whose mean Kane energy is 1 eV or more lies 0.89 eV higher.", "Direct absorption that is under 1 per μm, but can still matter in a thick piece, begins at the least direct gap of 6.51 eV.", "Some polarisation reaches 1 per μm at 6.90 eV, and at 7.07 eV all of them do, a spread of 0.17 eV. The first polarisation lies along b and the last at 30° from a, 90° apart.", "Up to 14 eV, the mean ε₂, smoothed, has peaks of 2.5 at 7.5 eV and 2.6 at 12.9 eV."]}, "run_times": {"this_property": ["HSE06 single point with band energies (36 atoms, 12 k-points, bands at 3 k-points): 34 s on 16 vCPUs (AMD EPYC).", "r²SCAN single point with independent-particle optics, 2 runs (36 atoms, 45 k-points): 21 s (1 k-point for the optics, 76 empty bands) and 10 min (114 empty bands) on 16 vCPUs (AMD EPYC).", "Together these used 3.0 vCPU-hours."]}}